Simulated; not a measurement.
{"formula": "NaAlSbH", "space_group": "R-3m", "property": "effective masses", "method": {"name": "r²SCAN without spin–orbit coupling or phonons, as the bare bands' conductivity masses, averaged over each edge's carriers at 300 K", "program": "The DFT code and BoltzTraP2 26.3.1", "known_error": "In our tests against HSE06 with spin–orbit coupling, r²SCAN's mean masses were 8% off for the electrons of 12 semiconductors and 13% off for the holes of nine, which were mostly too light."}, "notes": ["A carrier's mass is the harmonic mean over directions.", "The distance to the next band is the least at one k-point, among the states within 0.1 eV of the edge.", "Spin–orbit coupling on its heavy atoms can change the masses markedly.", "Spin–orbit coupling splits a degenerate valence top, and can make the holes' density-of-states mass lighter.", "Values are capped at 50 mₑ. A heavier mass is only rough, and the interpolation's noise can make it far too light.", "Coordinates of k are in the reciprocal axes of the conventional cell.", "The remaining notes are on the crystal's structure and ground state.", "The gap in r²SCAN is typically 20 to 30% too narrow, by our tests.", "With spin–orbit coupling a gap in r²SCAN is usually too narrow, so it needn't be nearer the real one than the gap without."], "structure": {"cell": {"a": 4.305, "c": 33.225}, "sites": [["Na", "3a", 0, 0, 0], ["Na", "3b", 0, 0, 0.5], ["Al", "6c", 0, 0, 0.2377], ["Sb", "6c", 0, 0, 0.4], ["H", "6c", 0, 0, 0.188]], "relaxed_in": "r²SCAN", "starting_structure": "a calculated one from the Alexandria database"}, "values": {"electron_mass_mₑ": 0.29, "electron_masses_by_direction_mₑ": {"in the ab plane": 0.23, "along c": 0.65}, "electron_density_of_states_mass_mₑ": 1.3, "effective_density_of_conduction_states_at_300_K_per_cm3": 3.5e+19, "conduction_bottom_at": "near k = (0.43, 0, 0.77)", "distance_to_the_next_conduction_band_eV": 0.1, "hole_mass_mₑ": 0.52, "hole_masses_by_direction_mₑ": {"in the ab plane": 0.35, "along c": "over 50"}, "hole_density_of_states_mass_mₑ": 1.9, "effective_density_of_valence_states_at_300_K_per_cm3": 6.7e+19, "valence_top_at": "zone-boundary point k = (0, 0, 1.5)", "distance_to_the_next_valence_band_eV": 0.0}, "ground_state": {"method": "r²SCAN", "program": "dft", "energy_above_hull_meV_per_atom": 0, "magnetic_order": "none"}, "notes_on_the_results": {"notes": ["Holes, whose edge lies at the zone-boundary point k = (0, 0, 1.5): 0.35 mₑ in the ab plane and over 69 along c, with a harmonic mean of 0.52. Their density-of-states mass, with all bands and valleys, is 1.92 mₑ. Two bands meet at the edge, to within 5 meV."]}, "run_times": {"this_property": ["r²SCAN single point with band energies, 2 runs (8 atoms, 64 k-points): 5 s (bands at 2 k-points) and 7 s (bands at 48 k-points) on 4 vCPUs (Intel Xeon).", "r²SCAN single point with band energies, 5 runs (8 atoms, 64 k-points): from 7 s (bands at 250 k-points) to 11 s (bands at 320 k-points) on 16 vCPUs (Intel Xeon), summing to 47 s.", "BoltzTraP2, band interpolation and Boltzmann transport (8 atoms, 7 bands, 744 irreducible k-points): 34 s on 4 vCPUs (AMD EPYC).", "Together these used 16 vCPU-minutes."]}}